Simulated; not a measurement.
{"formula": "AgMnSe2", "space_group": "R3m", "property": "lattice thermal conductivity", "of": {"temperature_K": 600}, "method": {"name": "the phonons' Boltzmann equation with three-phonon, four-phonon and isotope scattering but none by electrons or spins, and wave-like tunnelling between branches, on forces from r²SCAN", "program": "The DFT code, phono3py 4.13 and FourPhonon 1.3, with our own scripts for the force constants", "known_error": "In our tests near 300 K, some in PBEsol, crystals that were too anharmonic for this method or had imaginary modes came out at 0.3 to 4 times the measured value."}, "notes": ["The crystal is taken as perfectly ordered, and any mixing of its elements on one kind of site, as in a solid solution, would usually lower the conductivity, and greatly if their masses differ widely.", "An element's sites are numbered in the order in which the structure lists them.", "The supercells' electrons are smeared by 0.2 eV, which weakens any anomaly that comes from the Fermi surface.", "Wavevectors q are in the reciprocal axes of the conventional cell.", "The remaining notes are on the crystal's structure and ground state.", "Without a U, r²SCAN can turn an insulating sulfide or selenide with moments into a metal, as r²SCAN did GaV₄S₈ in our tests, though most such metals had no gap in HSE06 either.", "r²SCAN can give a metal moments that are too large, or that the real one lacks, and can choose the wrong order."], "caution": "Some of these results are doubtful; see the notes after them.", "structure": {"cell": {"a": 3.787, "c": 21.099}, "sites": [["Ag", "3a", 0, 0, 0], ["Mn", "3a", 0, 0, 0.1501], ["Se", "3a", 0, 0, 0.4128], ["Se", "3a", 0, 0, 0.8803]], "relaxed_in": "r²SCAN", "starting_structure": "a calculated one from the Alexandria database"}, "values": {"conductivity_W_per_m_K": null}, "ground_state": {"method": "r²SCAN", "program": "dft", "energy_above_hull_meV_per_atom": 30, "magnetic_order": "ferromagnetic"}, "notes_on_the_results": {"notes": ["The conductivity isn't settled, since in displacements as large as thermal motion's at 600 K the cubic forces are 37.5% of the harmonic ones, and we trust force constants of the lattice at rest only up to 30%. The fitted force constants give no imaginary phonon.", "Its phonons' widths are on average 57.6% of their frequencies, counting none as over 100%, where we trust this perturbation theory only up to 8%. Without four-phonon scattering, whose calculated rates are unsure once they are so high, the mean width would be 35.0%. The solution itself came to 0.31 W/(m K), as a mean over directions. That and the figures below may be far off, and count as no values. In our tests, crystals that were too anharmonic mostly came out at 0.4 to 0.9 times their measured conductivities, but CuI at 4 times. The force constants were fitted to the forces in 150 randomly displaced supercells, without the long-range forces of Born charges, which need a gap.", "By direction, the solution came to 0.29 W/(m K) in the plane of a and b, and 0.33 along c.", "The forces are those of the ferromagnetic state that was calculated, at 0 K. Heat that the spins carry is left out, and so is their scattering of phonons. That scattering would lower the lattice's part, above all where the spins are disordered. In r²SCAN the crystal has no gap, or one of under 0.1 eV. Heat that electrons carry, which is most of a good metal's, is left out, and so is their scattering of phonons. In our test, InAs, InSb and black phosphorus, whose calculated gaps are under 0.1 eV, came within 13% of their measured conductivities. Cu, TiC and θ-TaN came within 15% of the lattice's part in published calculations that have that scattering, but W was 4 times as high. Al was about 2 to 3.5 times as high as published even without it. TiN, HfN, TaC and NbC, which were checked for their high values, were 4 to 9 times as high as published lattice parts.", "The heat capacity is 1.88 MJ/(m³ K). In displacements as large as classical thermal motion's, the cubic forces are 37% of the harmonic ones. The strongest bonds set that figure, which says little of a loosely held atom. Over all the modes, most of which carry little heat, the phonons' widths are on average 57.6% of their frequencies, and would be 35.0% without four-phonon scattering. Four-phonon collisions make 55% of the scattering of those that carry the heat.", "Half of the heat is carried by phonons below 28 cm⁻¹, and nine tenths below 138, in a spectrum that reaches 237 and whose widest gap runs from 208 to 225. Half is carried by free paths of over 0.54 nm, in modes that hold 1.2% of the heat capacity. Half is carried by phonons that are faster than 1.5 km/s, and half by those that live longer than 0.38 ps. These medians follow whichever modes still carry the heat, so more scattering can raise them.", "By frequency, in steps of 20 cm⁻¹ from zero, the shares of the heat are 40, 13, 4, 16, 10, 4, 3, 2, 3 and 3%, with 2% above 200. By branch, counted from the lowest at each wavevector, the first 6 carry 23, 20, 15, 14, 13 and 2%, and the other 6 together 14%.", "These are the 8 modes with the largest shares of the heat on this mesh of 3,969 wavevectors, each with its number of equivalent wavevectors, its frequency, speed and lifetime, and their joint share: branch 2 at q = (1/21, 0, 0), ×6, 9 cm⁻¹, 1.8 km/s, 16 ps, 7.5%; branch 1 at q = (1/21, 0, 1/3), ×6, 12 cm⁻¹, 2.0 km/s, 6.4 ps, 3.7%; branch 3 at q = (1/21, 0, 0), ×6, 17 cm⁻¹, 3.4 km/s, 2.0 ps, 3.3%; branch 1 at q = (1/21, 1/21, 1/3), ×12, 15 cm⁻¹, 1.8 km/s, 3.9 ps, 2.6%; branch 1 at q = (2/21, 0, 0), ×6, 12 cm⁻¹, 1.4 km/s, 9.2 ps, 2.1%; branch 2 at q = (1/21, 0, 1/3), ×6, 13 cm⁻¹, 1.7 km/s, 4.8 ps, 1.9%; branch 2 at q = (0, 1/21, 1/3), ×6, 14 cm⁻¹, 1.8 km/s, 4.2 ps, 1.9%; branch 1 at q = (1/21, 1/21, 0), ×6, 9 cm⁻¹, 1.0 km/s, 14 ps, 1.8%. The modes nearest Γ also stand for the longer waves that the mesh misses, so their shares, and those of the lowest frequencies, depend on the mesh. The four-phonon rates are sampled at random, so the lifetime and share of a mode that is scattered mostly that way can be far off.", "It would be 70% higher without four-phonon scattering, the same with one isotope of each element, and the same by relaxation times, which treat every collision as resisting the flow. Tunnelling between modes gives 73% of it, or 0.22 W/(m K), which is left out of the shares of the heat above. Our own correction for the longest sound waves, which phono3py's mesh samples poorly, gives 3% of the conductivity. In grains of 100 nm, whose walls scatter every phonon, it is 0.30 W/(m K), or 97% as much. That includes 0.22 W/(m K) of tunnelling, which was calculated again with the walls' scattering added to the modes' widths. Of the heat in those grains, tunnelling aside, half is carried below 36 cm⁻¹ and nine tenths below 141, and the lowest three branches carry 55%. With tunnelling, the conductivity within such a grain is 0.29 W/(m K) along a, 0.29 along b and 0.33 along c. Tunnelling isn't calculated again for the mean values without four-phonon scattering and with one isotope of each element, but is held at 0.22 W/(m K).", "By the fitted force constants, the lowest optical mode at Γ is 44 cm⁻¹, moving the atoms mostly perpendicular to c, with 62% of its kinetic energy on Ag, 26% on Se (24% on Se2) and 12% on Mn; and the lowest mode of the waves that double the cell, at q = (0, 0, 3/2), is 19 cm⁻¹, moving the atoms mostly perpendicular to c, with 56% of its kinetic energy on Ag, 33% on Se (21% on Se1 and 12% on Se2) and 11% on Mn. Under 40 cm⁻¹ the fit can be off by tens of cm⁻¹, and can hide a weak instability. A mode can be low because its atoms are heavy, so these shares needn't show which atom is held most loosely.", "At 600 K its phonons are strongly damped. Heat then also shifts their frequencies, which is left out, and can change the value by a third or more.", "A separate calculation of its harmonic spectrum, by frozen waves, found no imaginary mode at its own wavevectors.", "The remaining notes are on the crystal's structure and ground state.", "The Mn ions lie on a symmetry axis and, by a rough count from the net moment, may have their d level partly filled, and no run started from a Jahn–Teller distortion that alternates from ion to ion. So r²SCAN could have missed a gap that needs such a distortion, or an order of the orbitals or charges."]}, "run_times": {"this_property": ["Drawing of randomly displaced supercells: 1 s on 4 vCPUs (Intel Xeon).", "r²SCAN single point, 154 runs (spin-polarised): from 23 s (16 atoms, 48 k-points) to 2.6 min (32 atoms, 4×4×4 k-mesh) on 16 vCPUs, summing to 2.6 h.", "phono3py and FourPhonon, phonon Boltzmann transport with three-phonon scattering and randomly sampled four-phonon processes, after a fit of force constants to given forces (4 atoms, 3,969 three-phonon q-points): 3.3 min on 16 vCPUs (Intel Xeon).", "Together these used 42 vCPU-hours."]}}